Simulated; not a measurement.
{"film": "Rh", "face": "Rh(111)", "precursor": "Rh(cod)Cp", "co_reactants": ["chd"], "abbreviations": {"cod": "1,5-cyclooctadiene, C8H12", "chd": "1,3-cyclohexadiene, C6H8", "CpH": "cyclopentadiene, C5H6", "Cp": "cyclopentadienyl, C5H5", "C6H6": "benzene, C6H6"}, "about": "A calculated cycle of thermal atomic layer deposition (ALD), in growth on one face of the film itself, so it says nothing of nucleation on another material. Its values are calculated, and use a measurement only where they say so. The precursor and the process may never have been tried, and volatility wasn't calculated. * marks an adsorbed species, (g) a gas and (s) a solid. Formulas show which atoms are joined, and no multiple bonds.", "caveat": "In rev-vdW-DF2's tests of this slab with Cl, CO and an adatom, a finer k-mesh than the energies' moved an energy of adsorption by up to 0.01 eV (0.6%), a wider cell (where the site was the same) by 0.04 eV (2.1%), and more held layers by 0.06 eV (3.0%), where the percentages are of those energies' mean size. The clean slab has no moment in rev-vdW-DF2, but r²SCAN+rVV10 has a magnetic state that is 3 meV an atom lower, which isn't used.", "series": ["Thermal ALD on Rh(111) with chd, in which the metal's precursor changes", "Thermal ALD on Rh(111) from Rh(cod)Cp, in which the co-reactant changes", "Thermal ALD from Rh(cod)Cp and chd, in which the film or its face changes"], "conditions": "Rh(cod)Cp at 10 Pa for 2 s, then chd at 100 Pa for 10 s, each followed by 5 s in vacuum.", "method": {"slab": "The slab was cut from the crystal at rev-vdW-DF2's lattice (a = 3.811 Å), and is 6.6 Å thick, with its lowest 50% of atoms held.", "dft": "Plane-wave PAW DFT in our DFT code. Each adsorbed fragment and each step was calculated alone on a slab about 11 to 14 Å wide. Learned potentials proposed poses and paths, and rev-vdW-DF2 gave the structures and the adsorbates' harmonic vibrations. r²SCAN+rVV10, optB88-vdW and RPBE are single points on those. optB88-vdW is close kin to rev-vdW-DF2, so their agreement shows little. RPBE has no dispersion, and can leave a molecule unbound on those structures, which acts as a false barrier to its landing, so its kinetics means little for bulky precursors.", "network": "The steps were listed by rule: the loss of each ligand, the scissions of small fragments, chosen transfers of H and of ligands, and the ways to volatile products. A step outside that list may be faster. A metal complex or silane that any of our cycles doses is taken only in the pose in which it lands, even where a step makes it on the face. Some have a form that is lower by 0.2 to about 2 eV, so such a step can be far too slow. A larger ligand breaks down only by the one or two routes that a rough search with the learned potential PET-MAD found easiest, and takes H in one order. That choice matters: for one Ru precursor, adding other cycles' carbon fragments cut the growth 7 to 600 times, and the precursor's own deposition thousands of times.", "rates": "Harmonic transition-state theory, on the adsorbates' own modes less a saddle's lowest, with those under 50 cm⁻¹ raised to that, and ideal gases with their full entropy. There's no tunnelling, and equivalent paths count once. Diffusion and a molecule's landing in its adsorbed state are assumed to have no barrier. An atom joins or leaves a solid, with no barrier, as a bare adatom. On a flat face a lone one usually lies well above the solid, so the last ligand may leave more easily at a real step or island. A metal atom can also do so with one of the face's O, as at a kink, and in a further run with one halogen. Either can give etching, which may or may not be real. Where DFT's layers of a compound film's own elements, or of Al or Zn, gather into islands, atoms also pass straight between those and the solids, which can speed etching as well as growth, though a step's values are a lone adatom's. Other atoms first have to leave theirs.", "simulation": "Our own mean-field rate equations, with 15 sites a nm² and nothing fitted to measurements, ran from the clean face for up to 100 cycles. Residues can go on building up for thousands, so even a growth that isn't marked as still changing may later fall, or stop. By-products never return, one with a metal, Si or B but no C or H leaves no faster than its vapour pressure in that functional allows (where it isn't also a reactant, and the calculated solids and 100 Pa of O2 can make it up; RPBE's is often many powers of ten above the others', and can give false etching), and the face keeps its structure. In a cycle, residues stay on top and block the face, and a solid that their chemical potentials favour is only noted. The precursor was also run by itself, on the steps that all its cycles on this face share, and once more with its metal's carbides, nitrides, oxides and phosphides free to grow and one atomic layer of the film within reach. Any carbon of its own can also become graphite, with no barrier, in a third such run, and in no other. In those three its own O, and its N except on a nitride, are crowded as its other fragments are. No other solid has a surface of its own, so the model can miss the growth of an oxide that ends a real window. The cycles ended sooner only where they repeated exactly, or were very slow to integrate. Any others are marked as still changing if their deposit varied by over 5% plus 0.005 atoms a nm² in the last 30, unless they swing. A swing's mean can depend on the time steps. Bare foreign adatoms that are under 1e-20 a site name no solid, unless the face also holds islands of them, or bare carbon chains.", "crowding": "A fragment's binding weakens as in DFT's layers of it, or of one with the same two or more atoms other than H, and steeply beyond the densest, which a small cell can make too sharp for a large ligand. Any other, and NH3, is raised by the layer's spreading pressure times its van der Waals footprint, and if it's volatile by at most its binding. Any attraction in DFT's layers is left out, unless single atoms gather into islands. A gas with a calculated vapour pressure counts as volatile above 1e-4 Pa, a sharp switch that can itself start or stop the growth. Only this cycle's own layers lend their curves, so another cycle on this face may crowd the same fragment differently. A molecule that may lie on top of the layer takes almost no room, so one that evaporates slowly can pile up past a layer. A metal complex's saddle is raised as its reactants are, and any other by the mean of its two sides. There are no hydrogen bonds between unlike species, so NH3 and H2O are hindered too much. In 5678 of our rev-vdW-DF2 calculations of a fragment or a saddle in a layer of another, made after this rule was chosen, the mean rise was 0.52 eV, and 0.80 eV by this rule, whose mean error was 0.50 eV (77% of the rises' mean size). 40% of those layers were of O, CO, Cl or F, and 75% on pure metals. A full layer can jam, since a step's products need their whole size in it, which can give a false lack of growth. Growth can be very sensitive to those sizes: making one residue 7% smaller cut one cycle's a hundredfold, and giving fragments that differ only in H their own sizes, in place of one, moved some onsets by over 200 K, in several functionals alike. The model also assumes that H crowds only H, that bare metal atoms crowd only each other, that a co-reactant's own O, N, halogen, Si, B, Al or Zn species crowd only each other (but for O beside a halide or oxide precursor), and that all the rest crowd each other. In DFT's layers those groups do crowd each other. The assumption stands in for a real layer's defects and for reactions on top of it, so the groups' amounts can add up to more than a real face holds. One further run has a single group. Where a layer was calculated in two cells, and its lone fragment binds more strongly in the wider one than in the narrower, that gain counts as part of the crowding here, also for the fragments that take its curve, and so isn't in the printed steps."}, "checks_against_measurements": ["This model missed our pass mark against published processes (70% of each outcome right, and temperatures within 50 K, better than guessing their median and 75% in order). So did an earlier version, whose cases guided its changes. It ran at its own doses, on flat faces, and is fitted to no case, but wasn't built blind to any. Growth counted, self-limited or not, at any temperature that the paper tried, unless one foreign solid stayed favoured. The figures are rev-vdW-DF2's. Its new cases are too few for a pass. Of 6 processes that grew the metal, it grew it in 3, but all of those are just old cases with one more dose. In 6 that grew an oxide or a nitride, it grew no metal, but nothing else either. For 7 precursors, its temperatures of decomposition were a mean 219 K from the published ones (42% of the absolute temperature; +162 K with its sign), or 120 K (23%; +40 K) if their carbon can become graphite, against 85 K for guessing their median. Many of the published ones are only upper bounds, and one is disputed. On the old cases, which are no test of the changes, it grew the metal in 19 of the 24 that did (RPBE in 4, and rev-vdW-DF2 in 2 if every adsorbate crowds every other), and wrongly in 3 of the 11 that didn't. It was off by 78 K (16%; +58 K) in 18 lowest reported temperatures of growth, against 47 K for guessing, and by 267 K (50%; +255 K) in 8 of decomposition, or 126 K (24%; +37 K) with graphite, against 86 K. Temperatures outside 50 to 650 °C count as those ends, and without graphite 9 of the 15 precursors didn't decompose below 650 °C. Most of the processes that grew the metal burn the ligands of Ru, Rh or Ir, and none confirms the model's growth from a chloride, or of a silicide or an aluminide.", "Against the tabulated enthalpies of 26 whole reactions of 12 precursors (halides, carbonyls and RuO₄), for each molecule of precursor, the mean absolute error was 1.57 eV (47% of the mean size) in rev-vdW-DF2, 1.59 (47%) in r²SCAN+rVV10, 1.94 (57%) in optB88-vdW and 1.76 (52%) in RPBE. Every one was too far uphill in every method, so the methods' spread doesn't show this error. VASP repeated three of them in all but RPBE, and was a further 0.05 to 0.36 eV uphill (2% to 13% of the error). In rev-vdW-DF2, 93 differences between them of over 0.3 eV (5.1 on average) were 15% off, and 95% had the right sign. So rev-vdW-DF2 missed our pass mark (0.5 eV and 15%). For 3 that burn two precursors' ligands, the mean absolute error was 5.53 eV (8.9% of the mean size) in rev-vdW-DF2, 4.46 (7.1%) in r²SCAN+rVV10, 5.67 (9.1%) in optB88-vdW and 4.88 (7.8%) in RPBE. So rev-vdW-DF2 missed our pass mark (the same).", "Against 15 barriers of small molecules on Ru, Rh, Ir and NiAl, derived from measurements (three are those of functionals that match molecular beams, one of them RPBE), the mean absolute error was 0.41 eV (46% of the mean size) in rev-vdW-DF2, 0.50 (55%) in r²SCAN+rVV10, 0.35 (39%) in optB88-vdW and 0.16 (18%) in RPBE. On average rev-vdW-DF2 put the 7 from the gas 0.56 eV (77%) too low, the 5 splittings on the surface 0.29 eV (31%) too low and the 3 recombinations 0.28 eV (22%) too high. In rev-vdW-DF2, 29 differences between them of over 0.2 eV (0.87 on average) were 58% off, and 86% had the right sign. So rev-vdW-DF2 missed our pass mark (0.2 eV and 25%, with differences under 50% off and 85% right in sign). RPBE met it. Trends between faces are barely tested. No measured case had a halogen, a precursor or a large ligand, or was on Mo or a silicide.", "Against 9 binding energies of H, O and small molecules on Ru, Rh and Ir, derived from measurements, the mean absolute error was 0.33 eV (29% of the mean size) in rev-vdW-DF2, 0.49 (43%) in r²SCAN+rVV10, 0.33 (29%) in optB88-vdW and 0.29 (25%) in RPBE. In rev-vdW-DF2, all of them were too strong. RPBE's error is mostly that of NH₃ and two alkanes, which it binds too weakly or not at all. In rev-vdW-DF2, 7 differences between them of over 0.2 eV (0.61 on average) were 25% off, and 100% had the right sign. So rev-vdW-DF2 missed our pass mark (0.2 eV and 25%, with differences under 50% off and 85% right in sign). Trends between faces are barely tested. No measured case had a halogen, a precursor or a large ligand, or was on Mo or a compound."], "this_network": {"fragments": 78, "steps": {"with a saddle": 97, "with an estimated top": 3}, "layers": 9}, "how_steps_are_given": "Each functional's list is the reaction energy and the barrier (electronic, in eV), and log10 of the rate constant per second at 200, 300 and 400 °C. All are for the bare face, and count from reactants that lie apart, so crowding changes them. A rate is the constant times each reactant's coverage, and a landing's is for one site at its dose's pressure. The bonds and the prefactor are rev-vdW-DF2's, and the prefactor goes with the electronic barrier at 300 °C. The lists of fastest steps rank only scissions, chosen transfers and desorption, and not additions or most other reverse steps, which may be faster.", "cycle": {"simulation": "rev-vdW-DF2's at 400 °C", "outcome": "no growth of Rh, with solid C favoured", "route": "A closed route for one unit of film, which doesn't run at any useful rate. It's pieced together from the commonest steps in any of that simulation's cycles, with a preference for taking up a co-reactant and for ordinary by-products.", "net": {"reaction": "Rh(cod)Cp(g) + 13/4 chd(g) → Rh(s) + 65/12 C6H6(g) + 21/4 H2(g)", "electronic energy, and free energy at 200, 300 and 400 °C with each gas at 1 bar, in eV": {"rev-vdW-DF2": [-0.76, -5.71, -6.52, -7.34], "r²SCAN+rVV10": [-0.28, -5.23, -6.04, -6.86], "optB88-vdW": [-1.05, -6.01, -6.81, -7.63], "RPBE": [-1.53, -6.48, -7.28, -8.1]}, "agreement": "The functionals agree on the sign at 300 °C, where they differ by up to 1.24 eV, or 19% of its mean size.", "by_other_methods": {"about": "Enthalpy at 298 K, partly from measurement. The gases and the solid's free atoms are in each method, in Gaussians, with rev-vdW-DF2's vibrations. The atoms condense by their elements' measured enthalpies of sublimation (CRC Handbook, 2000), and a compound forms from its elements in rev-vdW-DF2. It has no spin–orbit coupling, whose lowering of a heavy atom would put deposition further downhill. No rate or simulation uses it. Against the tabulated enthalpies of 12 reductions of gaseous halides and oxides by H₂, the mean absolute error was 0.46 eV (20% of the mean size) in ωB97M-V, 0.55 (23%) in ωB97M(2) and 0.35 (15%) in CCSD(T). So ωB97M-V missed our pass mark (0.5 eV and 15%). On the 26 reactions by which the slabs' methods were checked, the mean absolute error was 0.72 eV (21% of the mean size) in ωB97M-V, 0.85 (25%) in ωB97M(2) and 0.32 (9.4%) in CCSD(T). On the 3 that burn ligands, the mean absolute error was 1.68 eV (2.7% of the mean size) in ωB97M-V, 1.68 (2.7%) in ωB97M(2) and 0.32 (2.1%) in CCSD(T) (on the 1 that gave a value). No scored case had Rh or Ir.", "enthalpy_at_25_°C_eV": {"CCSD(T)": -0.87, "ωB97M-V": -1.48, "ωB97M(2)": -0.78}}}, "doses": [{"dose": "Rh(cod)Cp", "sum": "Rh(cod)Cp(g) → Rh(s) + 1/2 CCHCHCCHC* + 5/2 CCHCHC* + 21/4 H2(g)", "steps": [{"step": "Rh(cod)Cp(g) → Rh(cod)(Cp)*", "rev-vdW-DF2": [-1.54, 0.0, 3.7, 3.6, 3.6], "r²SCAN+rVV10": [-1.93, 0.0, 3.7, 3.6, 3.6], "optB88-vdW": [-1.51, 0.0, 3.7, 3.6, 3.6], "RPBE": [0.18, 0.18, -3.3, -2.9, -2.5]}, {"step": "Rh(cod)(Cp)* → Rh(cyclo[CCHCHCHCH])(cod)* + H*", "rev-vdW-DF2": [-1.94, 0.51, 8.7, 9.4, 10.0], "r²SCAN+rVV10": [-2.09, 0.53, 8.5, 9.3, 9.8], "optB88-vdW": [-1.91, 0.46, 9.2, 9.8, 10.3], "RPBE": [-1.05, 0.65, 7.2, 8.2, 8.9], "bonds_at_the_saddle": "C–H 1.43 Å", "log10_prefactor": 13.9}, {"step": "Rh(cyclo[CCHCHCHCH])(cod)* → Rh(cod)* + cyclo[CCHCHCHCH]*", "rev-vdW-DF2": [0.57, 0.72, 5.7, 7.0, 7.9], "r²SCAN+rVV10": [0.56, 0.74, 5.5, 6.8, 7.8], "optB88-vdW": [0.55, 0.67, 6.2, 7.4, 8.3], "RPBE": [0.36, 0.54, 7.6, 8.6, 9.2], "bonds_at_the_saddle": "Rh–C 3.29 Å", "log10_prefactor": 13.3}, {"step": "Rh(cod)* → Rh(cyclo[CH2CH2CHCHCH2CHCHCH])* + H*", "rev-vdW-DF2": [0.12, 0.98, 3.3, 4.9, 6.0], "r²SCAN+rVV10": [0.09, 0.9, 4.1, 5.5, 6.6], "optB88-vdW": [0.18, 1.06, 2.4, 4.2, 5.4], "RPBE": [0.2, 1.36, -0.8, 1.5, 3.2], "bonds_at_the_saddle": "C–H 1.18 Å", "log10_prefactor": 13.5}, {"step": "Rh(cyclo[CH2CH2CHCHCH2CHCHCH])* → Rh* + cyclo[CH2CH2CHCHCH2CHCHCH]*", "note": "Its top is the highest of several saddles.", "rev-vdW-DF2": [0.19, 1.14, 1.4, 3.3, 4.5], "r²SCAN+rVV10": [-0.02, 1.01, 2.8, 4.4, 5.5], "optB88-vdW": [0.3, 1.21, 0.6, 2.6, 4.0], "RPBE": [1.02, 1.96, -7.3, -4.0, -1.6], "bonds_at_the_saddle": "Rh–C 2.02 Å", "log10_prefactor": 13.3}, {"step": "cyclo[CH2CH2CHCHCH2CHCHCH]* → cyclo[CH2CHCHCHCH2CHCHCH]* + H*", "rev-vdW-DF2": [-0.43, 0.4, 9.9, 10.5, 10.9], "r²SCAN+rVV10": [-0.5, 0.38, 10.1, 10.6, 11.0], "optB88-vdW": [-0.34, 0.5, 8.9, 9.6, 10.2], "RPBE": [-0.25, 0.55, 8.4, 9.2, 9.8], "bonds_at_the_saddle": "C–H 1.48 Å", "log10_prefactor": 14.0}, {"step": "cyclo[CH2CHCHCHCH2CHCHCH]* → cyclo[CCHCH2CHCHCHCH2CH]* + H*", "rev-vdW-DF2": [0.06, 0.55, 8.6, 9.4, 10.0], "r²SCAN+rVV10": [0.03, 0.55, 8.5, 9.3, 9.9], "optB88-vdW": [0.13, 0.62, 7.8, 8.7, 9.4], "RPBE": [0.11, 0.61, 7.9, 8.8, 9.5], "bonds_at_the_saddle": "C–H 1.62 Å", "log10_prefactor": 14.2}, {"step": "cyclo[CCHCH2CHCHCHCH2CH]* → cyclo[CCCH2CHCHCHCH2CH]* + H*", "rev-vdW-DF2": [-0.12, 0.45, 9.4, 10.1, 10.5], "r²SCAN+rVV10": [-0.14, 0.46, 9.3, 10.0, 10.4], "optB88-vdW": [-0.06, 0.51, 8.8, 9.5, 10.1], "RPBE": [-0.08, 0.5, 8.9, 9.6, 10.1], "bonds_at_the_saddle": "C–H 1.57 Å", "log10_prefactor": 14.0}, {"step": "cyclo[CCCH2CHCHCHCH2CH]* → cyclo[CCCH2CHCHCCH2CH]* + H*", "rev-vdW-DF2": [-0.08, 0.58, 8.2, 9.0, 9.6], "r²SCAN+rVV10": [-0.11, 0.59, 8.0, 8.9, 9.5], "optB88-vdW": [0.08, 0.73, 6.6, 7.7, 8.5], "RPBE": [0.13, 0.79, 6.0, 7.2, 8.1], "bonds_at_the_saddle": "C–H 1.52 Å", "log10_prefactor": 14.1}, {"step": "cyclo[CCCH2CHCHCCH2CH]* → cyclo[CCCH2CHCHCCHCH]* + H*", "rev-vdW-DF2": [-0.29, 0.53, 9.0, 9.7, 10.3], "r²SCAN+rVV10": [-0.36, 0.49, 9.4, 10.1, 10.6], "optB88-vdW": [-0.18, 0.66, 7.6, 8.6, 9.3], "RPBE": [-0.19, 0.64, 7.9, 8.8, 9.5], "bonds_at_the_saddle": "C–H 1.49 Å", "log10_prefactor": 14.4}, {"step": "cyclo[CCCH2CHCHCCHCH]* → cyclo[CCCHCHCCHCHCH]* + H*", "rev-vdW-DF2": [-0.32, 0.69, 7.0, 8.1, 8.8], "r²SCAN+rVV10": [-0.42, 0.64, 7.4, 8.4, 9.2], "optB88-vdW": [-0.28, 0.76, 6.1, 7.4, 8.3], "RPBE": [-0.28, 0.75, 6.2, 7.5, 8.3], "bonds_at_the_saddle": "C–H 1.48 Å", "log10_prefactor": 14.1}, {"step": "cyclo[CCCHCHCCHCHCH]* → CCHCHCHCCHCHC*", "rev-vdW-DF2": [-0.56, 0.98, 3.1, 4.8, 6.1], "r²SCAN+rVV10": [-0.74, 0.96, 3.2, 4.9, 6.2], "optB88-vdW": [-0.52, 1.02, 2.5, 4.4, 5.7], "RPBE": [-0.53, 1.0, 2.8, 4.6, 5.9], "bonds_at_the_saddle": "C–C 1.95 Å", "log10_prefactor": 13.4}, {"step": "CCHCHCHCCHCHC* → CHCHCHC* + CCHCHC*", "rev-vdW-DF2": [0.26, 1.37, -0.4, 2.1, 3.9], "r²SCAN+rVV10": [0.2, 1.45, -1.3, 1.3, 3.2], "optB88-vdW": [0.35, 1.34, -0.1, 2.3, 4.1], "RPBE": [0.24, 1.23, 1.1, 3.3, 4.9], "bonds_at_the_saddle": "C–C 1.98 Å", "log10_prefactor": 14.1}, {"step": "cyclo[CCHCHCHCH]* → CHCHCHCHC*", "rev-vdW-DF2": [-0.57, 0.85, 4.3, 5.8, 6.9], "r²SCAN+rVV10": [-0.67, 0.87, 4.1, 5.6, 6.7], "optB88-vdW": [-0.51, 0.9, 3.8, 5.4, 6.5], "RPBE": [-0.5, 0.89, 3.9, 5.4, 6.6], "bonds_at_the_saddle": "C–C 1.98 Å", "log10_prefactor": 13.3}, {"step": "CHCHCHCHC* → CCHCHCHC* + H*", "rev-vdW-DF2": [-0.23, 0.39, 10.6, 11.1, 11.6], "r²SCAN+rVV10": [-0.3, 0.35, 11.0, 11.5, 11.9], "optB88-vdW": [-0.21, 0.42, 10.2, 10.8, 11.3], "RPBE": [-0.27, 0.37, 10.8, 11.3, 11.7], "bonds_at_the_saddle": "C–H 1.50 Å", "log10_prefactor": 14.5}, {"step": "CCHCHCHC* → CHCHCHC* + C*", "rev-vdW-DF2": [0.58, 1.68, -4.7, -1.6, 0.5], "r²SCAN+rVV10": [0.44, 1.68, -4.7, -1.7, 0.5], "optB88-vdW": [0.71, 1.69, -4.8, -1.8, 0.4], "RPBE": [0.76, 1.72, -5.2, -2.0, 0.2], "bonds_at_the_saddle": "C–C 2.31 Å", "log10_prefactor": 13.1}, {"step": "CHCHCHC* → CCHCHC* + H*", "times": "2", "rev-vdW-DF2": [-0.25, 0.33, 10.8, 11.2, 11.5], "r²SCAN+rVV10": [-0.31, 0.3, 11.0, 11.4, 11.7], "optB88-vdW": [-0.21, 0.38, 10.2, 10.7, 11.1], "RPBE": [-0.23, 0.36, 10.4, 10.9, 11.3], "bonds_at_the_saddle": "C–H 1.57 Å", "log10_prefactor": 14.1}, {"step": "C* + H* → CH*", "times": "1/2", "rev-vdW-DF2": [-0.28, 0.74, 5.5, 6.9, 7.8], "r²SCAN+rVV10": [-0.17, 0.82, 4.7, 6.2, 7.3], "optB88-vdW": [-0.35, 0.74, 5.5, 6.9, 7.9], "RPBE": [-0.37, 0.73, 5.6, 7.0, 8.0], "bonds_at_the_saddle": "C–H 1.61 Å", "log10_prefactor": 13.4}, {"step": "CH* + C* → CHC*", "times": "1/2", "rev-vdW-DF2": [0.45, 1.33, -1.1, 1.3, 3.1], "r²SCAN+rVV10": [0.57, 1.42, -2.1, 0.5, 2.4], "optB88-vdW": [0.45, 1.31, -1.0, 1.5, 3.2], "RPBE": [0.42, 1.3, -0.8, 1.6, 3.3], "bonds_at_the_saddle": "C–C 2.29 Å", "log10_prefactor": 13.0}, {"step": "CCHCHC* + CHC* → CCHCHCCHC*", "times": "1/2", "rev-vdW-DF2": [-0.28, 1.18, 0.5, 2.7, 4.2], "r²SCAN+rVV10": [-0.19, 1.28, -0.6, 1.8, 3.5], "optB88-vdW": [-0.33, 1.18, 0.5, 2.7, 4.3], "RPBE": [-0.28, 1.21, 0.1, 2.4, 4.0], "bonds_at_the_saddle": "C–C 1.95 Å", "log10_prefactor": 13.1}, {"step": "2 H* → H2*", "times": "21/4", "rev-vdW-DF2": [0.57, 0.59, 7.6, 8.9, 9.8], "r²SCAN+rVV10": [0.62, 0.63, 7.1, 8.5, 9.4], "optB88-vdW": [0.53, 0.57, 8.1, 9.3, 10.1], "RPBE": [0.53, 0.55, 8.1, 9.3, 10.1], "bonds_at_the_saddle": "H–H 1.17 Å", "log10_prefactor": 14.1}, {"step": "H2* → H2(g)", "times": "21/4", "rev-vdW-DF2": [9.4, 10.2, 10.7], "r²SCAN+rVV10": [0.65, 0.65, 7.4, 8.6, 9.3], "optB88-vdW": [0.39, 0.39, 10.3, 10.9, 11.3], "RPBE": [0.22, 0.22, 12.0, 12.3, 12.6], "log10_prefactor": 14.3}, {"step": "Rh* → Rh(s)", "reaction_energy_eV": {"rev-vdW-DF2": -1.55, "r²SCAN+rVV10": -1.62, "optB88-vdW": -1.47, "RPBE": -1.36}}]}, {"dose": "chd", "sum": "13/4 chd(g) + 1/2 CCHCHCCHC* + 5/2 CCHCHC* → 65/12 C6H6(g)", "steps": [{"step": "chd(g) → chd*", "times": "13/4", "rev-vdW-DF2": [-2.4, 0.0, 5.0, 4.9, 4.9], "r²SCAN+rVV10": [-2.81, 0.0, 5.0, 4.9, 4.9], "optB88-vdW": [-2.3, 0.0, 5.0, 4.9, 4.9], "RPBE": [-0.7, 0.0, 5.0, 4.9, 4.9]}, {"step": "chd* → cyclo[CH2CHCHCHCHCH]* + H*", "times": "13/4", "rev-vdW-DF2": [-0.62, 0.29, 10.2, 10.7, 11.1], "r²SCAN+rVV10": [-0.73, 0.28, 10.3, 10.8, 11.1], "optB88-vdW": [-0.52, 0.32, 9.9, 10.4, 10.8], "RPBE": [-0.45, 0.31, 10.0, 10.5, 10.9], "bonds_at_the_saddle": "C–H 1.14 Å", "log10_prefactor": 13.3}, {"step": "cyclo[CH2CHCHCHCHCH]* → C6H6* + H*", "times": "13/4", "rev-vdW-DF2": [-0.6, 0.34, 10.4, 10.8, 11.2], "r²SCAN+rVV10": [-0.66, 0.33, 10.4, 10.9, 11.2], "optB88-vdW": [-0.53, 0.43, 9.5, 10.1, 10.5], "RPBE": [0.44, 9.3, 10.0, 10.4], "bonds_at_the_saddle": "C–H 1.51 Å", "log10_prefactor": 13.8}, {"step": "C6H6* → C6H6(g)", "times": "65/12", "rev-vdW-DF2": [2.39, 2.39, -7.8, -3.4, -0.4], "r²SCAN+rVV10": [2.81, 2.81, -12.3, -7.1, -3.5], "optB88-vdW": [2.21, 2.21, -5.9, -1.8, 1.0], "RPBE": [0.61, 0.61, 11.1, 12.2, 13.0], "log10_prefactor": 17.6}, {"step": "CCHCHC* + H* → CHCHCHC*", "times": "5/6", "rev-vdW-DF2": [0.25, 0.58, 7.1, 8.2, 9.0], "r²SCAN+rVV10": [0.31, 0.62, 6.7, 7.8, 8.7], "optB88-vdW": [0.21, 0.58, 7.0, 8.1, 8.9], "RPBE": [0.23, 0.59, 7.0, 8.1, 8.9], "bonds_at_the_saddle": "C–H 1.57 Å", "log10_prefactor": 13.3}, {"step": "CHCHCHC* → CHCHC* + CH*", "times": "5/6", "rev-vdW-DF2": [0.0, 0.92, 3.6, 5.3, 6.4], "r²SCAN+rVV10": [-0.09, 0.96, 3.2, 4.9, 6.1], "optB88-vdW": [0.0, 0.94, 3.4, 5.1, 6.3], "RPBE": [-0.01, 0.94, 3.5, 5.1, 6.3], "bonds_at_the_saddle": "C–C 1.94 Å", "log10_prefactor": 13.4}, {"step": "CHCHC* → CHC* + CH*", "times": "5/6", "rev-vdW-DF2": [-0.07, 1.14, 2.0, 4.1, 5.5], "r²SCAN+rVV10": [-0.16, 1.19, 1.5, 3.6, 5.1], "optB88-vdW": [0.0, 1.17, 1.7, 3.8, 5.2], "RPBE": [-0.01, 1.18, 1.6, 3.7, 5.2], "bonds_at_the_saddle": "C–C 2.00 Å", "log10_prefactor": 14.1}, {"step": "2 CH* → C2H2*", "times": "5/6", "rev-vdW-DF2": [0.46, 1.14, 0.6, 2.8, 4.3], "r²SCAN+rVV10": [0.57, 1.21, -0.1, 2.1, 3.7], "optB88-vdW": [0.4, 1.13, 0.7, 2.9, 4.4], "RPBE": [0.4, 1.13, 0.8, 2.9, 4.4], "bonds_at_the_saddle": "C–C 2.31 Å", "log10_prefactor": 12.8}, {"step": "C2H2* → CHC* + H*", "times": "5/6", "rev-vdW-DF2": [0.27, 0.97, 4.6, 6.2, 7.3], "r²SCAN+rVV10": [0.17, 0.93, 5.1, 6.6, 7.7], "optB88-vdW": [0.4, 1.09, 3.3, 5.1, 6.4], "RPBE": [0.39, 1.09, 3.3, 5.1, 6.4], "bonds_at_the_saddle": "C–H 1.61 Å", "log10_prefactor": 14.7}, {"step": "CCHCHC* + CHC* → CCHCHCCHC*", "times": "5/3", "values": "as above"}, {"step": "CCHCHCCHC* + H* → CCHCHCHCHC*", "times": "13/6", "rev-vdW-DF2": [-0.15, 0.73, 5.9, 7.3, 8.2], "r²SCAN+rVV10": [-0.08, 0.88, 4.3, 6.0, 7.1], "optB88-vdW": [-0.28, 0.64, 6.8, 8.0, 8.9], "RPBE": [-0.29, 0.53, 8.0, 9.0, 9.7], "bonds_at_the_saddle": "C–H 1.54 Å", "log10_prefactor": 13.7}, {"step": "CCHCHCHCHC* → cyclo[CCCHCHCHCH]*", "times": "13/6", "rev-vdW-DF2": [0.56, 1.33, 0.2, 2.7, 4.5], "r²SCAN+rVV10": [0.77, 1.55, -2.1, 0.8, 2.9], "optB88-vdW": [0.36, 1.2, 1.7, 3.9, 5.5], "RPBE": [0.05, 0.85, 5.3, 6.9, 8.1], "bonds_at_the_saddle": "C–C 1.95 Å", "log10_prefactor": 14.4}, {"step": "cyclo[CCCHCHCHCH]* + H* → cyclo[CCHCHCHCHCH]*", "times": "13/6", "rev-vdW-DF2": [-0.38, 0.65, 6.0, 7.3, 8.1], "r²SCAN+rVV10": [0.68, 5.7, 7.0, 7.9], "optB88-vdW": [-0.28, 0.65, 6.0, 7.2, 8.1], "RPBE": [0.12, 0.68, 5.7, 7.0, 7.9], "bonds_at_the_saddle": "C–H 1.47 Å", "log10_prefactor": 13.0}, {"step": "cyclo[CCHCHCHCHCH]* + H* → C6H6*", "times": "13/6", "rev-vdW-DF2": [-0.63, 0.49, 8.0, 9.0, 9.6], "r²SCAN+rVV10": [-0.56, 0.54, 7.5, 8.5, 9.3], "optB88-vdW": [-0.72, 0.5, 8.0, 9.0, 9.6], "RPBE": [-0.7, 0.51, 7.9, 8.9, 9.6], "bonds_at_the_saddle": "C–H 1.72 Å", "log10_prefactor": 13.3}]}]}, "competing_reactions": {"fastest_steps_of_each_reactant_and_ligand": {"Rh(cod)(Cp)*": [{"step": "Rh(cod)(Cp)* → Rh(cyclo[CCHCHCHCH])(cod)* + H*", "values": "as above"}, {"step": "Rh(cod)(Cp)* → Rh(cod)* + (Cp)*", "note": "Its top isn't a converged saddle, but is held where a learned potential's was.", "rev-vdW-DF2": [-2.05, 7.8, 8.6, 9.2], "r²SCAN+rVV10": [-2.19, 0.5, 7.6, 8.4, 9.0], "optB88-vdW": [-2.1, 0.4, 8.7, 9.3, 9.8], "RPBE": [-1.43, 0.6, 6.5, 7.5, 8.2], "log10_prefactor": 12.8}, {"step": "Rh(cod)(Cp)* → Rh(cyclo[CH2CH2CHCHCH2CHCHCH])(Cp)* + H*", "rev-vdW-DF2": [-1.56, 0.83, 5.7, 7.0, 8.0], "r²SCAN+rVV10": [-1.82, 0.88, 5.2, 6.6, 7.6], "optB88-vdW": [-1.47, 0.77, 6.3, 7.5, 8.4], "RPBE": [-0.27, 0.9, 5.0, 6.4, 7.5], "bonds_at_the_saddle": "C–H 1.56 Å", "log10_prefactor": 14.3}, {"step": "Rh(cod)(Cp)* → Rh(cod)Cp(g)", "rev-vdW-DF2": [1.54, 1.54, 1.6, 4.4, 6.3], "r²SCAN+rVV10": [1.93, 1.93, -2.5, 1.0, 3.5], "optB88-vdW": [1.51, 1.51, 2.0, 4.8, 6.6], "RPBE": [-0.18, 0.0, 13.0, 13.1, 13.1], "log10_prefactor": 18.0}], "chd*": [{"step": "chd* → cyclo[CH2CHCHCHCHCH]* + H*", "values": "as above"}, {"step": "chd* → chd(g)", "rev-vdW-DF2": [2.4, 2.4, -7.2, -2.7, 0.4], "r²SCAN+rVV10": [2.81, 2.81, -11.5, -6.3, -2.7], "optB88-vdW": [2.3, 2.3, -6.1, -1.9, 1.1], "RPBE": [0.7, 0.7, 11.0, 12.2, 13.1], "log10_prefactor": 18.4}], "cod*": [{"step": "cod* → cyclo[CH2CH2CHCHCH2CHCHCH]* + H*", "rev-vdW-DF2": [-0.63, 0.23, 11.5, 11.7, 11.9], "r²SCAN+rVV10": [-0.7, 0.22, 11.5, 11.7, 11.9], "optB88-vdW": [-0.54, 0.31, 10.6, 11.0, 11.3], "RPBE": [-0.46, 0.35, 10.1, 10.6, 11.0], "bonds_at_the_saddle": "C–H 1.33 Å", "log10_prefactor": 13.7}, {"step": "cod* → cod(g)", "rev-vdW-DF2": [2.06, 2.06, -3.5, 0.4, 3.1], "r²SCAN+rVV10": [2.57, 2.57, -9.0, -4.1, -0.8], "optB88-vdW": [1.95, 1.95, -2.3, 1.3, 3.9], "RPBE": [-0.06, 0.0, 13.0, 13.1, 13.1], "log10_prefactor": 18.5}], "(Cp)*": [{"step": "(Cp)* → cyclo[CCHCHCHCH]* + H*", "rev-vdW-DF2": [0.69, 1.13, 2.8, 4.7, 6.0], "r²SCAN+rVV10": [0.66, 1.16, 2.6, 4.5, 5.9], "optB88-vdW": [0.74, 1.19, 2.3, 4.2, 5.6], "RPBE": [0.74, 1.19, 2.3, 4.2, 5.6], "bonds_at_the_saddle": "C–H 1.71 Å", "log10_prefactor": 14.7}, {"step": "(Cp)* → CHCHCHCHCH*", "rev-vdW-DF2": [0.36, 1.14, 1.6, 3.6, 5.0], "r²SCAN+rVV10": [0.31, 1.17, 1.3, 3.3, 4.8], "optB88-vdW": [0.44, 1.2, 0.9, 3.0, 4.5], "RPBE": [1.23, 0.6, 2.8, 4.3], "bonds_at_the_saddle": "C–C 1.99 Å", "log10_prefactor": 13.6}]}, "the_precursor_alone": {"about": "One dose and purge of the precursor on the clean face at 400 °C, in rev-vdW-DF2's simulation.", "gases_given_off_less_taken_up_per_nm2": {"H2(g)": 7.0, "Rh(cod)Cp(g)": -1.3}, "left_on_each_nm2": {"CCHCHC*": 4.2, "C*": 0.19}, "one_of_its_routes": "Rh(cod)Cp(g) → Rh(s) + 13/4 CCHCHC* + 21/4 H2(g)", "steps": [{"step": "Rh(cod)Cp(g) → Rh(cod)(Cp)*", "values": "as above"}, {"step": "Rh(cod)(Cp)* → Rh(cyclo[CCHCHCHCH])(cod)* + H*", "values": "as above"}, {"step": "Rh(cyclo[CCHCHCHCH])(cod)* → Rh(cod)* + cyclo[CCHCHCHCH]*", "values": "as above"}, {"step": "Rh(cod)* → Rh(cyclo[CH2CH2CHCHCH2CHCHCH])* + H*", "values": "as above"}, {"step": "Rh(cyclo[CH2CH2CHCHCH2CHCHCH])* → Rh* + cyclo[CH2CH2CHCHCH2CHCHCH]*", "values": "as above"}, {"step": "cyclo[CH2CH2CHCHCH2CHCHCH]* → cyclo[CH2CHCHCHCH2CHCHCH]* + H*", "values": "as above"}, {"step": "cyclo[CH2CHCHCHCH2CHCHCH]* → cyclo[CCHCH2CHCHCHCH2CH]* + H*", "values": "as above"}, {"step": "cyclo[CCHCH2CHCHCHCH2CH]* → cyclo[CCCH2CHCHCHCH2CH]* + H*", "values": "as above"}, {"step": "cyclo[CCCH2CHCHCHCH2CH]* → cyclo[CCCH2CHCHCCH2CH]* + H*", "values": "as above"}, {"step": "cyclo[CCCH2CHCHCCH2CH]* → cyclo[CCCH2CHCHCCHCH]* + H*", "values": "as above"}, {"step": "cyclo[CCCH2CHCHCCHCH]* → cyclo[CCCHCHCCHCHCH]* + H*", "values": "as above"}, {"step": "cyclo[CCCHCHCCHCHCH]* → CCHCHCHCCHCHC*", "values": "as above"}, {"step": "cyclo[CCHCHCHCH]* → CHCHCHCHC*", "values": "as above"}, {"step": "CHCHCHCHC* → CCHCHCHC* + H*", "values": "as above"}, {"step": "CCHCHCHC* → CHCHCHC* + C*", "times": "3/4", "values": "as above"}, {"step": "Rh* → Rh(s)", "values": "as above"}, {"step": "CCHCHCHCCHCHC* → CHCHCHC* + CCHCHC*", "times": "5/4", "values": "as above"}, {"step": "CHCHCHC* → CCHCHC* + H*", "times": "2", "values": "as above"}, {"step": "C* + H* → CH*", "times": "1/2", "values": "as above"}, {"step": "CH* + C* → CHC*", "times": "1/4", "values": "as above"}, {"step": "CHC* + CH* → CHCHC*", "times": "1/4", "rev-vdW-DF2": [0.07, 1.21, 0.1, 2.3, 3.9], "r²SCAN+rVV10": [0.16, 1.35, -1.4, 1.2, 2.9], "optB88-vdW": [0.0, 1.17, 0.5, 2.7, 4.2], "RPBE": [0.01, 1.19, 0.3, 2.5, 4.1], "bonds_at_the_saddle": "C–C 2.00 Å", "log10_prefactor": 13.0}, {"step": "CCHCHCHC* + CHCHC* → CCHCHCHCCHCHC*", "times": "1/4", "rev-vdW-DF2": [-0.22, 1.1, 1.2, 3.2, 4.7], "r²SCAN+rVV10": [-0.16, 1.21, -0.1, 2.2, 3.8], "optB88-vdW": [-0.2, 1.08, 1.4, 3.4, 4.8], "RPBE": [-0.06, 1.16, 0.5, 2.7, 4.2], "bonds_at_the_saddle": "C–C 2.01 Å", "log10_prefactor": 12.9}, {"step": "2 H* → H2*, with no saddle by assumption", "times": "21/4", "note": "Many starts of H2* fell apart as they relaxed on the learned potential PET-MAD, so the simulation lets it split and rejoin with no saddle, beside any path that has one. DFT didn't test that.", "reaction_energy_eV": {"rev-vdW-DF2": 0.57, "r²SCAN+rVV10": 0.62, "optB88-vdW": 0.53, "RPBE": 0.53}}, {"step": "H2* → H2(g)", "times": "21/4", "values": "as above"}]}, "by_thermodynamics": {"about": "Each reactant's most favourable overall reaction by itself or with the film, whatever its rate, among the calculated solids and this network's gases, by rev-vdW-DF2's free energy at 300 °C.", "Rh(cod)Cp": {"reaction": "Rh(cod)Cp(g) → Rh(s) + 35/4 C(s) + 17/4 CH4(g)", "electronic energy, and free energy at 200, 300 and 400 °C with each gas at 1 bar, in eV": {"rev-vdW-DF2": [-5.31, -7.59, -8.02, -8.43], "r²SCAN+rVV10": [-5.47, -7.75, -8.17, -8.58], "optB88-vdW": [-5.5, -7.78, -8.2, -8.61], "RPBE": [-4.63, -6.91, -7.34, -7.74]}, "agreement": "The functionals agree on the sign at 300 °C, where they differ by up to 0.86 eV, or 11% of its mean size."}, "chd": {"reaction": "chd(g) → 4 C(s) + 2 CH4(g)", "electronic energy, and free energy at 200, 300 and 400 °C with each gas at 1 bar, in eV": {"rev-vdW-DF2": [-2.61, -3.19, -3.29, -3.38], "r²SCAN+rVV10": [-2.76, -3.33, -3.44, -3.53], "optB88-vdW": [-2.65, -3.22, -3.32, -3.42], "RPBE": [-2.14, -2.71, -2.81, -2.91]}, "agreement": "The functionals agree on the sign at 300 °C, where they differ by up to 0.63 eV, or 20% of its mean size."}}, "decomposition_in_the_gas": {"method": "Single points in Gaussian bases in our DFT code, on PBE0-D3(BJ) structures, for the single steps that a search with the learned potential OrbMol-v2 found likeliest. Saddles have transition-state theory's rates, and bonds that break without one a ceiling, from rejoining at every collision. The rates are for 10 Pa of the vapour in 100 Pa of N2, and are forward ones alone, so less is lost where the products rejoin. Surfaces, chains and routes of several steps aren't counted, and can be far faster. Against 5 measured rates of silanes' and aluminium alkyls' eliminations at high pressure, the rates were off by a mean factor of 18.1 in ωB97M-V, 19.8 in PBE0-D3(BJ) and 86.0 in r²SCAN-D4. As free-energy barriers, in ωB97M-V, 8 differences between them of over 0.2 eV (0.68 on average) were 29% off, and 100% had the right sign. So ωB97M-V missed our pass mark (tenfold, with differences under 50% off and 85% right in sign). No transition metal's rate was checked, nor the slowing at low pressure. These rates aren't in the simulation.", "Rh(cod)Cp": {"fastest_at_400_°C": "Rh(cod)Cp → RhCp + cod", "doubts": ["A cyclic diene can pass its hydrogens to the metal and on to another ligand, or lose them as H2, in several steps, which the total lacks.", "Some of these results are doubtful; see the notes after them."], "log10 of a ceiling on the calculated channels' forward rate per second at 200, 300 and 400 °C": {"ωB97M-V": [-16.3, -9.9, -5.5], "PBE0-D3(BJ)": [-18.6, -11.9, -7.1], "r²SCAN-D4": [-21.1, -14.0, -8.9], "ωB97M(2)": [-23.5, -15.9, -10.6], "CCSD(T)": [-22.4, -15.0, -9.7]}, "notes_on_the_results": {"doubts": ["The fastest channel, Rh(cod)Cp → RhCp + cod, needs a change of spin, so its real rate may be lower by many powers of ten.", "ωB97M-V's energy of Rh(cod)Cp → RhCp + cod is 55 kJ/mol below CCSD(T)'s 396 (both electronic), so the main value is unsure."]}}, "chd": {"fastest_at_400_°C": "chd → cyclo[CH2CHCHCHCHCH] + H", "doubts": ["A molecule with a ring or a multiple bond often falls apart fastest by a shift of hydrogen, a retro-ene step or its ring's opening, which the total lacks."], "log10 of a ceiling on the calculated channels' forward rate per second at 200, 300 and 400 °C": {"ωB97M-V": [-17.9, -11.9, -7.6], "PBE0-D3(BJ)": [-15.8, -10.2, -6.2], "r²SCAN-D4": [-14.8, -9.3, -5.4], "ωB97M(2)": [-18.4, -12.3, -7.9], "CCSD(T)": [-18.5, -12.3, -8.0]}}}}, "simulated_growth": {"about": "Simulated every 25 °C. Growth is the metal's atoms a nm² in the last cycle, and counts from 0.15. It's unlimited, as in chemical vapour deposition, if it's over 30 or if a dose of the precursor by itself still deposits over a quarter as much after 200 to 1,900 s of it, on the shared steps, which lack any traps or routes that this cycle's add. That deposit may then still be changing, by tenfold or more. What one reactant deposits otherwise is named at about that share, and etching is a net loss of the metal. Such rates assume an endless supply of gas. Self-limited growth needn't be saturated, since the cycle may clear the residues that stop a reactant by itself. A window is where growth is self-limited, the metal's share of the deposit is within 9 at.% of the film's, the precursor doesn't go on depositing with its residues, and no foreign solid is named. One is named only if it's favoured at the end of every dose (in unlimited growth, of the precursor's), among the elements and the incomplete set of compounds, nearly all binary, that were calculated. The face also has to hold over one atom a nm² of each of its foreign elements, even if only in whole ligands, so a solid may be favoured within a window too. Of several, the one that gains most for each of its atoms is named, though another may be more stable. Where the cycles swing, and no solid passes that test in all of them, one that passes it in over half of them is named. All four functionals put every checked deposition from a halide, a carbonyl or RuO4 too far uphill, by about half of its enthalpy's mean size, so a lack of growth, or etching, may be false even where they agree.", "doubt": "The precursor's carbon has no sink in the model's main runs, so any that stays shuts the face, and limits the growth by assumption. A lack of deposition by the precursor alone, or a window's upper end, is therefore no sign that it's stable. In the other limit, if its carbon can also become graphite with no barrier, which may be too easy, the precursor alone first goes on depositing at 375 °C in rev-vdW-DF2. Only bare C atoms and chains become graphite, so any other fragments can jam the face, and delay that by over 100 K.", "rev-vdW-DF2": {"outcomes": {"50 °C": "no growth of Rh", "75 to 650 °C": "no growth of Rh, with solid C favoured"}, "°C": [100, 150, 200, 250, 300, 350, 400], "Rh in a cycle": [0, 0, 0, 0, 0, 0, 0], "Rh from the precursor alone, with no sink for its carbon": [0, 0, 0, 0, 0, 0, 0], "Rh from the precursor alone, if its residues can form solids, and its carbon graphite, with no barrier": [0, 0, 0, 0, 0, 0, 1.6], "C left in broken ligands by its first dose": [8.2, 8.2, 9.7, 18, 18, 18, 17], "at_400_°C_where_the_cycles_give_no_growth": {"left_on_each_nm2": {"CCHCHC*": 4.2, "CCHCHCCHC*": 0.14}}}, "r²SCAN+rVV10": {"outcomes": {"50 to 100 °C": "no growth of Rh", "125 to 650 °C": "no growth of Rh, with solid C favoured"}, "°C": [100, 150, 200, 250, 300, 350, 400], "Rh in a cycle": [0.013, 0.0072, 0.0066, 0.0074, 0, 0, 0], "Rh from the precursor alone, with no sink for its carbon": [0, 0, 0, 0, 0, 0, 0], "Rh from the precursor alone, if its residues can form solids, and its carbon graphite, with no barrier": [0, 0, 0, 0, 0, 0, 0.73], "where_the_layer_swings_from_cycle_to_cycle_so_that_the_last_ones'_mean_is_given": "225 °C", "C left in broken ligands by its first dose": [8.3, 8.7, 10, 18, 18, 18, 18], "at_400_°C_where_the_cycles_give_no_growth": {"left_on_each_nm2": {"CCHCHC*": 4.4}, "most_limiting_step": "CHCHC* → CHC* + CH*, in the dose and purge of chd. Its barrier on the bare face is 1.19 eV. Made ten times faster both ways, it raises the growth a few cycles later from 1.2e-06 to 0.0022, the most of 6 tried that pile up no residue. Over the last 20 of 200 more cycles the mean growth is 0.0021 with that haste, and 1.2e-06 without."}}, "optB88-vdW": {"outcomes": {"50 °C": "no growth of Rh", "75 to 650 °C": "no growth of Rh, with solid C favoured"}, "°C": [100, 150, 200, 250, 300, 350, 400], "Rh in a cycle": [0, 0, 0, 0, 0, 0, 0], "Rh from the precursor alone, with no sink for its carbon": [0, 0, 0.023, 0, 0, 0, 0], "Rh from the precursor alone, if its residues can form solids, and its carbon graphite, with no barrier": [0, 0, 0.023, 0, 0, 0.0087, 0.7], "C left in broken ligands by its first dose": [8.4, 8.6, 9.2, 18, 18, 18, 18], "at_400_°C_where_the_cycles_give_no_growth": {"left_on_each_nm2": {"CCHCHC*": 3.5, "CCHCHCHCCHCHC*": 0.43, "CCHCHCCHC*": 0.2}}}, "RPBE": {"outcomes": {"50 to 325 °C": "no growth of Rh", "350 to 650 °C": "no growth of Rh, with solid C favoured"}, "°C": [100, 150, 200, 250, 300, 350, 400], "Rh in a cycle": [0, 0, 0, 0, 0, 0, 0], "Rh from the precursor alone, with no sink for its carbon": [0, 0, 0, 0, 0, 0, 0], "Rh from the precursor alone, if its residues can form solids, and its carbon graphite, with no barrier": [0, 0, 0, 0, 0, 0, 0], "C left in broken ligands by its first dose": [0, 0, 0, 0, 0, 0, 0], "at_400_°C_where_the_cycles_give_no_growth": {"left_on_each_nm2": {"C*": 1.1}, "most_limiting_step": "The face is still slowly filling with C, of which the doses remove less than they bring."}}, "rev-vdW-DF2, if every adsorbate crowds every other": {"50 °C": "no growth of Rh", "75 to 650 °C": "no growth of Rh, with solid C favoured"}}, "one_simulated_cycle": {"about": "Cycle 5 of rev-vdW-DF2's simulation at 400 °C, on each nm². Only the largest amounts are given.", "doses": [{"dose": "Rh(cod)Cp", "gases_given_off_less_taken_up": {}, "left_after_its_purge": {"CCHCHC*": 4.2, "CCHCHCCHC*": 0.14}}, {"dose": "chd", "gases_given_off_less_taken_up": {"chd(g)": -4500000, "C6H6(g)": 4500000, "H2(g)": 4500000, "CH4(g)": 0.31, "cyclo[CH2CH2CH2CH2CHCH](g)": 0.075, "C2H2(g)": 0.015, "C2H4(g)": 0.0089}, "left_after_its_purge": {"CCHCHC*": 4.2, "CCHCHCCHC*": 0.14}}]}, "simulated_window_up_to_400_°C": {"rev-vdW-DF2": "none", "r²SCAN+rVV10": "none", "optB88-vdW": "none", "RPBE": "none", "agreement": "No functional has one.", "rev-vdW-DF2, if every adsorbate crowds every other": "none"}}